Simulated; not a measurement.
{"formula": "MgGa2S4", "space_group": "C2/c", "property": "effective masses", "method": {"name": "r²SCAN without spin–orbit coupling or phonons, as the bare bands' conductivity masses, averaged over each edge's carriers at 300 K", "program": "Our DFT code and BoltzTraP2 26.3.1", "known_error": "We have no test on bands as narrow as its holes', whose masses depend strongly on the functional, and whose real carriers often hop as small polarons, while in our tests the electrons' masses of 12 semiconductors were 8% off HSE06's."}, "notes": ["A carrier's mass is the harmonic mean over directions.", "The distance to the next band is the least at one k-point, among the states within 0.1 eV of the edge.", "The remaining notes are on the crystal's structure and ground state.", "The gap in r²SCAN is typically 20 to 30% too narrow, by our tests."], "caution": "The crystal's structure or ground state is in some doubt; see the notes after the results.", "structure": {"cell": {"a": 12.861, "b": 22.63, "c": 6.411, "beta": 108.52}, "sites": [["Mg", "4e", 0, 0.044, 0.25], ["Mg", "4e", 0, 0.2188, 0.25], ["Mg", "4e", 0, 0.8699, 0.25], ["Ga", "8f", 0.1859, 0.2996, 0.8546], ["Ga", "8f", 0.2107, 0.3748, 0.3838], ["Ga", "8f", 0.215, 0.4597, 0.8849], ["S", "8f", 0.1061, 0.0442, 0.9802], ["S", "8f", 0.1078, 0.1325, 0.4803], ["S", "8f", 0.117, 0.3025, 0.4894], ["S", "8f", 0.1281, 0.217, 0.9959], ["S", "8f", 0.13, 0.3821, 0.0029], ["S", "8f", 0.1384, 0.4594, 0.5022]], "relaxed_in": "r²SCAN", "starting_structure": "a calculated one from the Materials Project"}, "values": {"electron_mass_mₑ": 0.3, "electron_masses_by_direction_mₑ": {"at 6° from the normal to the ab plane": 0.24, "at 6° from a": 0.33, "along b": 0.37}, "electron_density_of_states_mass_mₑ": 0.29, "effective_density_of_conduction_states_at_300_K_per_cm3": 4e+18, "conduction_bottom_at": "Γ", "distance_to_the_next_conduction_band_eV": 0.4, "hole_mass_mₑ": 3.3, "hole_masses_by_direction_mₑ": {"at 4° from c": 1.3, "at 4° from the normal to the bc plane": 14, "along b": 20}, "hole_density_of_states_mass_mₑ": 3.5, "effective_density_of_valence_states_at_300_K_per_cm3": 1.6e+20, "valence_top_at": "Γ", "distance_to_the_next_valence_band_eV": 0.11}, "ground_state": {"method": "r²SCAN", "program": "our DFT code", "energy_above_hull_meV_per_atom": 0, "magnetic_order": "none"}, "notes_on_the_results": {"notes": ["The remaining notes are on the crystal's structure and ground state.", "Only estimates put some other structures of this formula higher, so one may still be lower. They rest partly on a stored DFT result in ABINIT's r²SCAN, shifted by a fit to the scale of our DFT code's r²SCAN, and partly on a structure that a learned potential relaxed, and DFT didn't."]}, "run_times": {"this_property": ["Our DFT code, r²SCAN single point with band energies, 6 runs (42 atoms, 12 k-points): from 25 s (bands at 22 k-points) to 2.5 min (bands at 320 k-points) on 16 vCPUs (AMD EPYC), summing to 9.0 min.", "BoltzTraP2, band interpolation and Boltzmann transport (42 atoms, 8 bands, 395 irreducible k-points): 10 s on 4 vCPUs (AMD EPYC).", "Together these used 2.4 vCPU-hours."]}}